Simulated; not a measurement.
{"formula": "Al2Se3", "space_group": "Cc", "property": "piezoelectric response", "method": {"name": "r²SCAN+rVV10, from the Berry phases and stresses of strained cells, the Born charges and the vibrations at Γ, at 0 K, with the response to a field in r²SCAN", "program": "dft", "known_error": "In our tests of r²SCAN on three crystals like wurtzite, d₃₃ was 2 to 20% from the measured one, and a soft crystal's coefficients, or those whose electrons' and atoms' parts largely cancel, can be much further off."}, "notes": ["The coefficients are the independent ones of one domain, in Voigt's notation, with x along a and y in the plane of a and b. e is for a held strain, and d for a free crystal. Both change sign in the inverted crystal.", "The remaining notes are on the crystal's structure and ground state.", "A crystal with this formula and space group has been made, but this one began from another, predicted structure, and needn't have the same arrangement of atoms.", "The gap in r²SCAN+rVV10 is typically 20 to 30% too narrow, by our tests."], "caution": "The crystal's structure or ground state is in some doubt; see the notes after the results.", "structure": {"cell": {"a": 6.68, "b": 11.725, "c": 6.656, "beta": 108.64}, "sites": [["Al", "4a", 0, 0.0847, 0], ["Al", "4a", 0.0314, 0.2525, 0.5026], ["Se", "4a", 0.1352, 0.4152, 0.3644], ["Se", "4a", 0.1457, 0.2542, 0.8877], ["Se", "4a", 0.1586, 0.0792, 0.3837]], "relaxed_in": "r²SCAN+rVV10", "starting_structure": "a calculated one from the Alexandria database"}, "values": {"largest_longitudinal_e_C_per_m2": 0.22, "largest_longitudinal_d_pC_per_N": 3.4, "largest_shear_d_pC_per_N": 5.4, "size_of_hydrostatic_d_pC_per_N": 0.3, "largest_longitudinal_g_mV_m_per_N": 48.8, "largest_thickness_coupling_k2_percent": 0.9, "largest_shear_thickness_coupling_k2_percent": 1.0, "largest_clamped_film_e31f_C_per_m2": 0.16, "largest_harvesting_figure_GPa": 0.37, "e_C_per_m2": {"e11": -0.19, "e12": 0.12, "e13": 0.03, "e15": -0.1, "e24": 0.0, "e26": 0.08, "e31": -0.01, "e32": 0.02, "e33": 0.0, "e35": 0.01}, "d_pC_per_N": {"d11": -3.1, "d12": 2.5, "d13": 0.4, "d15": -2.1, "d24": 1.7, "d26": 3.7, "d31": -0.3, "d32": 0.4, "d33": 0.0, "d35": 0.7}, "elastic_constants_GPa": {"C11": 74.6, "C12": 21.9, "C13": 17.0, "C22": 66.0, "C23": 14.8, "C33": 98.4, "C44": 23.2, "C55": 21.6, "C66": 26.8, "C15": 8.9, "C25": -9.5, "C35": -2.9, "C46": -9.6}}, "ground_state": {"method": "r²SCAN+rVV10", "program": "dft", "energy_above_hull_meV_per_atom": 5, "magnetic_order": "none"}, "notes_on_the_results": {"notes": ["The longitudinal e is largest in size along (x, y, z) = (0.97, 0.00, 0.25), at −0.22 C/m². Of that, +0.46 comes from the electrons with the atoms held, and −0.68 from the atoms' shifts, to which the vibration at 392 cm⁻¹ (80% Al and 20% Se, by kinetic energy) gives −0.36.", "A plate's most nearly longitudinal thickness vibration has a coupling k² of up to 0.9%, with the plate's normal along (x, y, z) = (0.98, 0.00, 0.20). Along it, the static permittivity with the cell held is 7.6, and the stiffness against stretching is 80 GPa. A shear thickness vibration's k² is up to 1.0%, with the normal along (x, y, z) = (0.88, 0.47, −0.06). Its motion is along (x, y, z) = (0.39, −0.65, 0.65), with an e of 0.15 C/m² in size and a stiffness at zero field of 33.1 GPa. The static permittivity along that normal is 7.9.", "In a film that its substrate holds in the plane, the transverse coefficient e₃₁,f, which is the charge on its faces for a stretch in the plane, is up to 0.16 C/m² in size, with the film's normal along (x, y, z) = (0.94, 0.00, 0.35). With that normal, e₃₁,f is +0.16 C/m² for a stretch along (x, y, z) = (0.00, 1.00, 0.00), against +0.10 for one across that. Of the +0.16, −0.35 comes from the electrons with the atoms held, and +0.51 from the atoms' shifts, to which the vibration at 392 cm⁻¹ (80% Al and 20% Se, by kinetic energy) gives +0.37. The harvesting figure e₃₁,f²/ε is up to 0.37 GPa, with the normal along (x, y, z) = (0.93, 0.00, 0.36), where the film's relative permittivity is 7.7.", "In size, the largest longitudinal d is 3.4 pC/N, along (x, y, z) = (0.98, 0.00, 0.19). The largest voltage coefficient g of a plate with electrodes on its faces, which is d over the free crystal's permittivity, both along its normal, is 48.8 mV m/N, along (x, y, z) = (0.98, 0.00, 0.20). The largest shear coefficient of any cut is 5.4 pC/N in size, with the field along (x, y, z) = (0.84, 0.52, 0.18), and the shear in a plane that contains the field. The hydrostatic coefficient, which is the polarisation that an equal pressure on all sides gives, is 0.3 pC/N in size.", "The remaining notes are on the crystal's structure and ground state.", "The crystal lies 5 meV per atom above another structure of this formula, one built by analogy with a form of GaCrSe₃, in space group Pnma."]}, "run_times": {"this_property": ["r²SCAN+rVV10 finite-difference Γ-point phonons with their ground state (10 atoms, 4×4×4 k-mesh): 3.7 min on 16 vCPUs (Intel Xeon).", "r²SCAN DFPT permittivity and Born charges with their ground state (10 atoms, 4×4×4 k-mesh, further k-points of its own for the field's response): 52 s on 16 vCPUs (Intel Xeon).", "r²SCAN+rVV10 single point with Berry-phase polarisation, 9 runs (10 atoms, 4×4×4 k-mesh): 28 to 56 s each on 4 vCPUs (Intel Xeon), summing to 5.9 min.", "Together these used 97 vCPU-minutes."]}}